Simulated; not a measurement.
{"formula": "BaAuZn11", "space_group": "C2/m", "property": "electric field gradients and quadrupole couplings", "method": {"name": "r²SCAN", "program": "dft", "known_error": "These runs use's own PAW data, which differ from the ground state's."}, "notes": ["The gradients are for atoms at rest. Vzz is the tensor's principal value of largest size. A coupling is the size of eQVzz/h, for the isotope's tabulated quadrupole moment Q (Stone, IAEA, INDC(NDS)-0833, 2021). A site's number counts its element's sites in the structure's order.", "Spin–orbit coupling is left out, which can move the gradients at and beside Au. In our tests it moved some heavy elements' by next to nothing, and Bi's in Bi₂Se₃ by over half.", "At Ba, Zn1, Zn2, Zn3 and Zn4, a coarser mesh of k-points may change the gradient by up to a quarter, or by 0.04 × 10²¹ V/m² where it is small."], "caution": "Some of these results are doubtful; see the notes after them.", "structure": {"cell": {"a": 5.142, "b": 13.23, "c": 6.965, "beta": 111.04}, "sites": [["Ba", "2a", 0, 0, 0], ["Au", "2d", 0, 0.5, 0.5], ["Zn", "2c", 0, 0, 0.5], ["Zn", "4e", 0.25, 0.25, 0], ["Zn", "8j", 0.1199, 0.3751, 0.2425], ["Zn", "8j", 0.1659, 0.1802, 0.3586]], "relaxed_in": "r²SCAN", "starting_structure": "a calculated one from the Alexandria database"}, "values": {"sites": {"Ba": {"Vzz_1e21_V_per_m2": 6.82, "asymmetry": 0.58, "isotope": "137Ba", "quadrupole_coupling_size_MHz": 38.9, "highest_NQR_line_MHz": 20.5}, "Au": {"Vzz_1e21_V_per_m2": -3.96, "asymmetry": 0.05, "Vzz_axis": "along a (towards a neighbouring Zn)", "isotope": "197Au", "quadrupole_coupling_size_MHz": 52.3, "highest_NQR_line_MHz": 26.2}, "Zn1": {"Vzz_1e21_V_per_m2": -4.25, "asymmetry": 0.04, "isotope": "67Zn", "quadrupole_coupling_size_MHz": 12.5, "highest_NQR_line_MHz": 3.76}, "Zn2": {"Vzz_1e21_V_per_m2": 0.8, "asymmetry": 0.2, "isotope": "67Zn", "quadrupole_coupling_size_MHz": 2.36, "highest_NQR_line_MHz": 0.702}, "Zn3": {"Vzz_1e21_V_per_m2": 2.58, "asymmetry": 0.54, "isotope": "67Zn", "quadrupole_coupling_size_MHz": 7.62, "highest_NQR_line_MHz": 2.17}, "Zn4": {"Vzz_1e21_V_per_m2": -2.63, "asymmetry": 0.77, "isotope": "67Zn", "quadrupole_coupling_size_MHz": 7.76, "highest_NQR_line_MHz": 2.13}}}, "ground_state": {"method": "r²SCAN", "program": "dft", "energy_above_hull_meV_per_atom": 113, "magnetic_order": "none"}, "notes_on_the_results": {"notes": ["At Au, a coarser mesh of k-points changes the gradient by 5%.", "By Löwdin's projections in the DFT code, Au's d orbitals hold 9.75 electrons, and dxy + dx²−y² − (dxz + dyz)/2 − dz² is +0.02, with z along the axis of Vzz. These counts move charge from anions to cations, so they compare only between sites with like neighbours, and to about 0.03 electron. A positive imbalance makes Vzz more positive, but uneven p orbitals, which aren't counted, often outweigh it.", "The gradient at Au is less sure than the known error says. Those of linear gold(I) were 11 to 38% too small, and those of square-planar gold(III) up to 1.9 mm/s off, most of all where the measured one is near zero."]}, "run_times": {"this_property": ["r²SCAN single point with electric field gradients (13 atoms, 900 k-points): 3.0 min on 4 vCPUs (Intel Xeon).", "r²SCAN single point with electric field gradients on a coarser k-mesh as a check (13 atoms, 384 k-points): 82 s on 4 vCPUs (Intel Xeon).", "r²SCAN single point (13 atoms, 384 k-points): 32 s on 16 vCPUs (Intel Xeon).", "Together these used 26 vCPU-minutes."]}}